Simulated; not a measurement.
{"formula": "BiScO3", "space_group": "C2/c", "property": "spontaneous polarisation and its reversal", "method": {"name": "the symmetry of the structure as r²SCAN relaxed it, within 0.03 Å", "program": "dft", "known_error": "A shallow polar well can be lost in this method, as that of SbSI, a real ferroelectric, was in our tests."}, "notes": ["The values leave out spin–orbit coupling.", "The remaining notes are on the crystal's structure and ground state.", "With spin–orbit coupling a gap in r²SCAN is usually too narrow, so it needn't be nearer the real one than the gap without."], "values": {"spontaneous_polarisation_μC_per_cm2": 0}, "structure": {"cell": {"a": 9.889, "b": 5.833, "c": 10.063, "beta": 108.47}, "sites": [["Bi", "8f", 0.1354, 0.1826, 0.6337], ["Sc", "4c", 0.25, 0.25, 0], ["Sc", "4e", 0, 0.2479, 0.25], ["O", "8f", 0.0809, 0.182, 0.082], ["O", "8f", 0.1474, 0.0317, 0.8344], ["O", "8f", 0.1602, 0.4642, 0.3673]], "relaxed_in": "r²SCAN", "starting_structure": "a calculated one from the Materials Project"}, "ground_state": {"method": "r²SCAN", "program": "dft", "energy_above_hull_meV_per_atom": 25, "magnetic_order": "none"}, "notes_on_the_results": {"notes": ["The polar starting structure relaxes into one that isn't polar, and so has nothing to reverse.", "The remaining notes are on the crystal's structure and ground state.", "The crystal's relaxation began in space group Cc with 20 atoms in the primitive cell, and ended within 0.03 Å of the higher symmetry of space group C2/c.", "Without spin–orbit coupling, a wide gap in r²SCAN of an oxide of Bi is typically within about 10% of the measured edge of absorption."]}}